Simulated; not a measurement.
{"formula": "Ag7As", "space_group": "Fm-3m", "property": "optical response and colour of a metal", "method": {"name": "r²SCAN", "program": "dft", "known_error": "In our tests on 21 metals, its reflectance near 633 nm missed the measured one by 4 percentage points in the median, but by 19 to 28 in copper, TiN and AuAl₂, and in an earlier test by 38 in VN."}, "notes": ["The spectrum is that of independent particles, without local fields or spin–orbit coupling. The free electrons' damping isn't calculated, but taken as 0.1 eV. The transitions between bands are smeared by 0.1 eV, and their lifetimes, which would smooth peaks and dips, are left out.", "A reflectance is a flat surface's at normal incidence, and the colour is that of its mirror reflection in daylight. They and ε are means over polarisations. The film is free-standing and has that mean ε, and the sunlight is AM1.5G. The sphere is far smaller than the wavelength, and a value for a range is a mean over photon energy.", "r²SCAN puts the filled d bands of Ag too high, so any transitions from them begin too low, in a true metal by some tenths of an eV.", "The lowest plasmon is taken as the first energy at which ε₁ rises through zero with an ε₂ under 2, or under 5 if that zero is sharp."], "structure": {"cell": {"a": 8.241}, "sites": [["Ag", "4a", 0, 0, 0], ["Ag", "24d", 0, 0.25, 0.25], ["As", "4b", 0.5, 0.5, 0.5]], "relaxed_in": "r²SCAN", "starting_structure": "a calculated one from the Alexandria database"}, "values": {"unscreened_plasma_energy_of_free_electrons_eV": 6.06, "lowest_plasmon_eV": null, "interband_onset_eV": null, "reflectance_percent": {"450 nm": 69, "550 nm": 73, "633 nm": 74, "650 nm": 76}, "permittivity_at_633_nm": {"ε1": -15, "ε2": 13}, "interband_ε2": {"0.5 eV": 53, "0.75 eV": 72, "1 eV": 53, "1.25 eV": 34, "1.5 eV": 24, "2 eV": 12, "3 eV": 4.7, "5 eV": 4.0}, "plasmonic_quality_−ε1/ε2_at_633_nm": 1.2, "colour_CIELAB": {"L*": 88, "a*": 0, "b*": 3, "C*": 3}, "sunlight_absorbed_by_an_opaque_piece_percent": 25, "daylight_through_a_10_nm_film_percent": 30, "absorption_of_a_small_sphere_in_water_um2_per_um3": {"400 to 700 nm": 23, "700 to 1350 nm": 2.8}, "mean_interband_ε2_from_800_to_2500_nm": 48}, "ground_state": {"method": "r²SCAN", "program": "dft", "energy_above_hull_meV_per_atom": 69, "magnetic_order": "none"}, "notes_on_the_results": {"notes": ["The mean ε₁ first rises through zero at 7.66 eV, but with an ε₂ of 2.2 that is too damped to count as a plasmon. With such a loss a zero counts only if its width is under a fifth of its energy, and this one's width is 4.04 eV. The mean ε has no plasmon up to 23 eV.", "Up to 8 eV, the mean ε₂ of the transitions between bands has local peaks of 74 at 0.7 eV and 6.6 at 3.6 eV. It is already over 1 at 0.3 eV, the lowest energy that is looked at, so no onset is given.", "Between 0.5 and 5 eV, a small sphere of it in water absorbs with its most prominent peak at 3.17 eV, where its cross-section for each volume is 75 μm² per μm³ and ε is −3.8 + 4.5i. By 5 eV that cross-section has risen further, to 105. The sphere's plasmon needs ε₁ near −3.5 and a small ε₂."]}, "run_times": {"this_property": ["r²SCAN single point with independent-particle optics (8 atoms, 432 k-points, 117 bands, k·p interpolation between the k-points): 31 s on 4 vCPUs (AMD EPYC)."]}}